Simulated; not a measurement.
{"material": "amorphous Y₀.₇Ge₀.₃O₁.₆₅ on GaN", "family": "amorphous insulators on GaN and silicon carbide", "design": {"channel": "GaN", "host": "Y", "guest": "Ge", "share": 0.3, "nitrogen": 0}, "what": "one periodic stack of amorphous Y₀.₇Ge₀.₃O₁.₆₅ and GaN(0001), with two interfaces", "formula": "Ga120Y28Ge12H18N120O75", "method": "Quenched from the melt with the learned potential PET-MAD, and partly relaxed in r²SCAN with the channel's inner planes held. The barriers use this stack's line-up, HSE06 edges for the channel, and dielectric-dependent PBE0 edges for the vibrating glass. The channel is two mirrored halves, whose backs are capped with hydrogen and face each other across a gap.", "check_against_measurements": {"summary": "Barriers for holes were compared with 18 photoemission values from three groups, mostly of simple oxides on GaN. A change of insulator within one group's values was 0.63 eV off, against 1.03 eV for predicting no change, but among the metal oxides alone it was hardly better than predicting no change. Barriers for electrons failed the same check (1.6 eV off, no better than no change), and oxynitrides, the interface's own dipole and the other properties are unchecked.", "properties": {"barrier for holes": {"bar": "missed, with an error in a change of 0.63 eV, where 0.5 was allowed and predicting no change gives 1.03", "least_change_taken_as_resolved": "0.65 eV"}}, "failed": {"barrier for electrons": "an error in a change of 1.63 eV, against a bar of 0.50 and 1.60 for predicting no change"}}, "known_limit": "Against 12 measured cases on GaN and SiC, ten of this method's conduction edges were within about 0.8 eV, as often high as low. MgO's was about 3 eV too low, and that of an oxide of Al and Ti 1.5 eV too high. So a change in the barrier for electrons between insulators was no better than predicting none.", "caveats": ["By our own rule, a cell is partly crystallised if its cations' strongest Bragg peak is over half a perfect crystal's. Glassy ones have 0.15 to 0.4 of it, and some lie between.", "The hybrid's gaps of these glasses can miss those of real films by about 2 eV either way. Silica's is 9.9 eV against a measured 8.9 (Afanas'ev and Stesmans, 2000), and MgO's barriers on GaN are 2.3 eV for holes and 0.1 for electrons, against a measured 1.2 and 2.8 (Supardan and colleagues, 2019)."], "quench_ps": 13.8, "partly_crystallised": false, "strongest_bragg_peak_of_the_cations": 0.244, "barriers_ev": {"electrons": 1.606, "holes": 1.128}, "r2scan_gap_at_one_k_point_ev": 2.361, "largest_force_left_ev_angstrom": 0.062, "structure_from_learned_potential": {"lattice_angstrom": [[9.567, 5.524, 0.0], [-9.567, 5.524, 0.0], [0.0, 0.0, 46.871]], "sites_fractional": [["Ga", 0.0007, 0.5016, 0.5999], ["Ga", 0.1723, 0.8379, 0.5993], ["Ga", 0.9966, 0.9945, 0.5994], ["Ga", 0.1668, 0.335, 0.6], ["Ga", 0.3333, 0.667, 0.5963], ["Ga", 0.3341, 0.1677, 0.5903], ["Ga", 0.4973, 0.5009, 0.5974], ["Ga", 0.6704, 0.8356, 0.6012], ["Ga", 0.5032, 0.0019, 0.601], ["Ga", 0.6667, 0.3305, 0.5963], ["Ga", 0.8283, 0.6602, 0.599], ["Ga", 0.8365, 0.1662, 0.6002], ["N", 0.1668, 0.6692, 0.5851], ["N", 0.3392, 0.003, 0.5843], ["N", 0.1645, 0.1658, 0.5858], ["N", 0.3309, 0.4978, 0.5839], ["N", 0.5025, 0.8359, 0.5857], ["N", 0.4998, 0.3361, 0.5834], ["N", 0.665, 0.6671, 0.5854], ["N", 0.8345, 0.0001, 0.5851], ["N", 0.6685, 0.1633, 0.585], ["N", 0.8339, 0.498, 0.5845], ["N", 0.9992, 0.8287, 0.5855], ["N", 0.0016, 0.3348, 0.586], ["Ga", 0.166, 0.6667, 0.5434], ["Ga", 0.3345, 0.9979, 0.5424], ["Ga", 0.1638, 0.1666, 0.5428], ["Ga", 0.3327, 0.4993, 0.5428], ["Ga", 0.5016, 0.8344, 0.5439], ["Ga", 0.5018, 0.3355, 0.5417], ["Ga", 0.6671, 0.668, 0.5436], ["Ga", 0.8328, 0.9999, 0.5438], ["Ga", 0.667, 0.1651, 0.5435], ["Ga", 0.8344, 0.5005, 0.5432], ["Ga", 0.9997, 0.8324, 0.5439], ["Ga", 0.9995, 0.3336, 0.544], ["N", 0.0, 0.5, 0.5295], ["N", 0.1667, 0.8333, 0.5295], ["N", 0.0, 0.0, 0.5295], ["N", 0.1667, 0.3333, 0.5295], ["N", 0.3333, 0.6667, 0.5295], ["N", 0.3333, 0.1667, 0.5295], ["N", 0.5, 0.5, 0.5295], ["N", 0.6667, 0.8333, 0.5295], ["N", 0.5, 0.0, 0.5295], ["N", 0.6667, 0.3333, 0.5295], ["N", 0.8333, 0.6667, 0.5295], ["N", 0.8333, 0.1667, 0.5295], ["Ga", 0.0, 0.5, 0.4878], ["Ga", 0.1667, 0.8333, 0.4878], ["Ga", 0.0, 0.0, 0.4878], ["Ga", 0.1667, 0.3333, 0.4878], ["Ga", 0.3333, 0.6667, 0.4878], ["Ga", 0.3333, 0.1667, 0.4878], ["Ga", 0.5, 0.5, 0.4878], ["Ga", 0.6667, 0.8333, 0.4878], ["Ga", 0.5, 0.0, 0.4878], ["Ga", 0.6667, 0.3333, 0.4878], ["Ga", 0.8333, 0.6667, 0.4878], ["Ga", 0.8333, 0.1667, 0.4878], ["N", 0.1667, 0.6667, 0.4741], ["N", 0.3333, 1.0, 0.4741], ["N", 0.1667, 0.1667, 0.4741], ["N", 0.3333, 0.5, 0.4741], ["N", 0.5, 0.8333, 0.4741], ["N", 0.5, 0.3333, 0.4741], ["N", 0.6667, 0.6667, 0.4741], ["N", 0.8333, 1.0, 0.4741], ["N", 0.6667, 0.1667, 0.4741], ["N", 0.8333, 0.5, 0.4741], ["N", 0.0, 0.8333, 0.4741], ["N", 1.0, 0.3333, 0.4741], ["Ga", 0.1667, 0.6667, 0.4324], ["Ga", 0.3333, 1.0, 0.4324], ["Ga", 0.1667, 0.1667, 0.4324], ["Ga", 0.3333, 0.5, 0.4324], ["Ga", 0.5, 0.8333, 0.4324], ["Ga", 0.5, 0.3333, 0.4324], ["Ga", 0.6667, 0.6667, 0.4324], ["Ga", 0.8333, 1.0, 0.4324], ["Ga", 0.6667, 0.1667, 0.4324], ["Ga", 0.8333, 0.5, 0.4324], ["Ga", 0.0, 0.8333, 0.4324], ["Ga", 1.0, 0.3333, 0.4324], ["N", 0.0, 0.5, 0.4187], ["N", 0.1667, 0.8333, 0.4187], ["N", 0.0, 0.0, 0.4187], ["N", 0.1667, 0.3333, 0.4187], ["N", 0.3333, 0.6667, 0.4187], ["N", 0.3333, 0.1667, 0.4187], ["N", 0.5, 0.5, 0.4187], ["N", 0.6667, 0.8333, 0.4187], ["N", 0.5, 0.0, 0.4187], ["N", 0.6667, 0.3333, 0.4187], ["N", 0.8333, 0.6667, 0.4187], ["N", 0.8333, 0.1667, 0.4187], ["Ga", 0.0, 0.5, 0.377], ["Ga", 0.1667, 0.8333, 0.377], ["Ga", 0.0, 0.0, 0.377], ["Ga", 0.1667, 0.3333, 0.377], ["Ga", 0.3333, 0.6667, 0.377], ["Ga", 0.3333, 0.1667, 0.377], ["Ga", 0.5, 0.5, 0.377], ["Ga", 0.6667, 0.8333, 0.377], ["Ga", 0.5, 0.0, 0.377], ["Ga", 0.6667, 0.3333, 0.377], ["Ga", 0.8333, 0.6667, 0.377], ["Ga", 0.8333, 0.1667, 0.377], ["N", 0.1667, 0.6667, 0.3633], ["N", 0.3333, 1.0, 0.3633], ["N", 0.1667, 0.1667, 0.3633], ["N", 0.3333, 0.5, 0.3633], ["N", 0.5, 0.8333, 0.3633], ["N", 0.5, 0.3333, 0.3633], ["N", 0.6667, 0.6667, 0.3633], ["N", 0.8333, 1.0, 0.3633], ["N", 0.6667, 0.1667, 0.3633], ["N", 0.8333, 0.5, 0.3633], ["N", 0.0, 0.8333, 0.3633], ["N", 1.0, 0.3333, 0.3633], ["H", 0.3333, 1.0, 0.3416], ["H", 0.1667, 0.1667, 0.3416], ["H", 0.3333, 0.5, 0.3416], ["H", 0.5, 0.8333, 0.3416], ["H", 0.6667, 0.6667, 0.3416], ["H", 0.6667, 0.1667, 0.3416], ["H", 0.8333, 0.5, 0.3416], ["H", 0.0, 0.8333, 0.3416], ["H", 1.0, 0.3333, 0.3416], ["Ga", 0.0023, 0.4987, 0.9991], ["Ga", 0.1675, 0.8364, 0.0005], ["Ga", 0.9933, 0.9995, 0.9998], ["Ga", 0.168, 0.3274, 0.9971], ["Ga", 0.3289, 0.6635, 0.9998], ["Ga", 0.3441, 0.1727, 0.003], ["Ga", 0.5002, 0.5017, 0.0009], ["Ga", 0.6673, 0.833, 0.9994], ["Ga", 0.4992, 0.9998, 0.0073], ["Ga", 0.6706, 0.34, 0.9996], ["Ga", 0.8359, 0.6698, 0.9968], ["Ga", 0.8336, 0.17, 0.0005], ["N", 0.1677, 0.669, 0.0136], ["N", 0.334, 0.9996, 0.0156], ["N", 0.1678, 0.1621, 0.0136], ["N", 0.3305, 0.497, 0.0133], ["N", 0.4999, 0.8321, 0.0135], ["N", 0.5081, 0.3417, 0.0149], ["N", 0.6695, 0.6683, 0.0131], ["N", 0.8281, 0.0009, 0.0136], ["N", 0.6656, 0.1699, 0.0136], ["N", 0.8366, 0.5042, 0.013], ["N", 0.9985, 0.835, 0.0134], ["N", 0.0033, 0.3323, 0.0133], ["Ga", 0.1666, 0.6667, 0.0551], ["Ga", 0.3315, 0.9993, 0.0569], ["Ga", 0.166, 0.1663, 0.055], ["Ga", 0.3322, 0.4986, 0.0549], ["Ga", 0.5001, 0.8311, 0.056], ["Ga", 0.5019, 0.3353, 0.0561], ["Ga", 0.6681, 0.6666, 0.0548], ["Ga", 0.8328, 0.9999, 0.0553], ["Ga", 0.6684, 0.1691, 0.0561], ["Ga", 0.8346, 0.5019, 0.0546], ["Ga", 0.9991, 0.8332, 0.0549], ["Ga", 0.0018, 0.3341, 0.0548], ["N", 0.0, 0.5, 0.0691], ["N", 0.1667, 0.8333, 0.0691], ["N", 0.0, 0.0, 0.0691], ["N", 0.1667, 0.3333, 0.0691], ["N", 0.3333, 0.6667, 0.0691], ["N", 0.3333, 0.1667, 0.0691], ["N", 0.5, 0.5, 0.0691], ["N", 0.6667, 0.8333, 0.0691], ["N", 0.5, 0.0, 0.0691], ["N", 0.6667, 0.3333, 0.0691], ["N", 0.8333, 0.6667, 0.0691], ["N", 0.8333, 0.1667, 0.0691], ["Ga", 0.0, 0.5, 0.1108], ["Ga", 0.1667, 0.8333, 0.1108], ["Ga", 0.0, 0.0, 0.1108], ["Ga", 0.1667, 0.3333, 0.1108], ["Ga", 0.3333, 0.6667, 0.1108], ["Ga", 0.3333, 0.1667, 0.1108], ["Ga", 0.5, 0.5, 0.1108], ["Ga", 0.6667, 0.8333, 0.1108], ["Ga", 0.5, 0.0, 0.1108], ["Ga", 0.6667, 0.3333, 0.1108], ["Ga", 0.8333, 0.6667, 0.1108], ["Ga", 0.8333, 0.1667, 0.1108], ["N", 0.1667, 0.6667, 0.1245], ["N", 0.3333, 1.0, 0.1245], ["N", 0.1667, 0.1667, 0.1245], ["N", 0.3333, 0.5, 0.1245], ["N", 0.5, 0.8333, 0.1245], ["N", 0.5, 0.3333, 0.1245], ["N", 0.6667, 0.6667, 0.1245], ["N", 0.8333, 1.0, 0.1245], ["N", 0.6667, 0.1667, 0.1245], ["N", 0.8333, 0.5, 0.1245], ["N", 0.0, 0.8333, 0.1245], ["N", 1.0, 0.3333, 0.1245], ["Ga", 0.1667, 0.6667, 0.1662], ["Ga", 0.3333, 1.0, 0.1662], ["Ga", 0.1667, 0.1667, 0.1662], ["Ga", 0.3333, 0.5, 0.1662], ["Ga", 0.5, 0.8333, 0.1662], ["Ga", 0.5, 0.3333, 0.1662], ["Ga", 0.6667, 0.6667, 0.1662], ["Ga", 0.8333, 1.0, 0.1662], ["Ga", 0.6667, 0.1667, 0.1662], ["Ga", 0.8333, 0.5, 0.1662], ["Ga", 0.0, 0.8333, 0.1662], ["Ga", 1.0, 0.3333, 0.1662], ["N", 0.0, 0.5, 0.1799], ["N", 0.1667, 0.8333, 0.1799], ["N", 0.0, 0.0, 0.1799], ["N", 0.1667, 0.3333, 0.1799], ["N", 0.3333, 0.6667, 0.1799], ["N", 0.3333, 0.1667, 0.1799], ["N", 0.5, 0.5, 0.1799], ["N", 0.6667, 0.8333, 0.1799], ["N", 0.5, 0.0, 0.1799], ["N", 0.6667, 0.3333, 0.1799], ["N", 0.8333, 0.6667, 0.1799], ["N", 0.8333, 0.1667, 0.1799], ["Ga", 0.0, 0.5, 0.2216], ["Ga", 0.1667, 0.8333, 0.2216], ["Ga", 0.0, 0.0, 0.2216], ["Ga", 0.1667, 0.3333, 0.2216], ["Ga", 0.3333, 0.6667, 0.2216], ["Ga", 0.3333, 0.1667, 0.2216], ["Ga", 0.5, 0.5, 0.2216], ["Ga", 0.6667, 0.8333, 0.2216], ["Ga", 0.5, 0.0, 0.2216], ["Ga", 0.6667, 0.3333, 0.2216], ["Ga", 0.8333, 0.6667, 0.2216], ["Ga", 0.8333, 0.1667, 0.2216], ["N", 0.1667, 0.6667, 0.2353], ["N", 0.3333, 1.0, 0.2353], ["N", 0.1667, 0.1667, 0.2353], ["N", 0.3333, 0.5, 0.2353], ["N", 0.5, 0.8333, 0.2353], ["N", 0.5, 0.3333, 0.2353], ["N", 0.6667, 0.6667, 0.2353], ["N", 0.8333, 1.0, 0.2353], ["N", 0.6667, 0.1667, 0.2353], ["N", 0.8333, 0.5, 0.2353], ["N", 0.0, 0.8333, 0.2353], ["N", 1.0, 0.3333, 0.2353], ["H", 0.3333, 1.0, 0.2571], ["H", 0.1667, 0.1667, 0.2571], ["H", 0.3333, 0.5, 0.2571], ["H", 0.5, 0.8333, 0.2571], ["H", 0.6667, 0.6667, 0.2571], ["H", 0.6667, 0.1667, 0.2571], ["H", 0.8333, 0.5, 0.2571], ["H", 0.0, 0.8333, 0.2571], ["H", 1.0, 0.3333, 0.2571], ["O", 0.7628, 0.0076, 0.7788], ["Y", 0.8717, 0.629, 0.7891], ["Y", 0.8591, 0.0144, 0.6682], ["O", 0.6223, 0.406, 0.8928], ["Y", 0.0037, 0.2894, 0.7321], ["O", 0.273, 0.3632, 0.7353], ["O", 0.3891, 0.1813, 0.9657], ["O", 0.8465, 0.8123, 0.692], ["O", 0.3758, 0.3212, 0.7918], ["O", 0.5224, 0.2218, 0.6875], ["O", 0.7542, 0.9696, 0.8402], ["O", 0.8409, 0.1683, 0.6394], ["O", 0.0472, 0.6601, 0.6898], ["O", 0.4605, 0.8898, 0.8758], ["O", 0.6312, 0.3094, 0.6339], ["Y", 0.5314, 0.2324, 0.7951], ["O", 0.2163, 0.6271, 0.7352], ["O", 0.3904, 0.5817, 0.6849], ["Y", 0.6714, 0.0579, 0.8845], ["O", 0.5778, 0.3852, 0.8316], ["O", 0.9095, 0.6075, 0.8387], ["O", 0.1508, 0.1087, 0.7635], ["O", 0.7056, 0.4169, 0.7732], ["Y", 0.9934, 0.219, 0.9299], ["Y", 0.4973, 0.8179, 0.6655], ["O", 0.1382, 0.9788, 0.6894], ["O", 0.0422, 0.3164, 0.779], ["Y", 0.657, 0.3396, 0.7276], ["Ge", 0.4913, 0.6593, 0.9474], ["Ge", 0.9705, 0.7443, 0.8637], ["O", 0.0448, 0.3974, 0.6914], ["O", 0.1344, 0.8853, 0.8556], ["Ge", 0.3176, 0.2649, 0.757], ["O", 0.6749, 0.8476, 0.6402], ["O", 0.0403, 0.8557, 0.7879], ["Y", 0.0271, 0.6748, 0.9388], ["O", 0.1762, 0.8611, 0.9617], ["Ge", 0.1952, 0.7408, 0.7126], ["O", 0.6994, 0.249, 0.8605], ["Y", 0.3936, 0.5965, 0.7347], ["O", 0.3496, 0.6685, 0.9607], ["Ge", 0.5665, 0.2964, 0.8635], ["O", 0.0525, 0.9406, 0.9095], ["O", 0.2904, 0.4685, 0.8421], ["Y", 0.3583, 0.9466, 0.8424], ["Y", 0.6395, 0.4659, 0.6621], ["O", 0.546, 0.055, 0.8148], ["Y", 0.5538, 0.8709, 0.7995], ["O", 0.6499, 0.8065, 0.9597], ["Y", 0.6803, 0.9979, 0.7354], ["O", 0.8561, 0.6928, 0.9575], ["O", 0.4737, 0.4843, 0.6375], ["Y", 0.1737, 0.5161, 0.8003], ["O", 0.5525, 0.6975, 0.8476], ["O", 0.4017, 0.5985, 0.7831], ["O", 0.9846, 0.9766, 0.6378], ["O", 0.1455, 0.5263, 0.8817], ["Ge", 0.7411, 0.2554, 0.9389], ["O", 0.4428, 0.2168, 0.7483], ["O", 0.0939, 0.2424, 0.8841], ["O", 0.1969, 0.8842, 0.6371], ["Y", 0.9979, 0.8047, 0.6591], ["Y", 0.4901, 0.5188, 0.8155], ["O", 0.5014, 0.6563, 0.9109], ["Ge", 0.7348, 0.8015, 0.8418], ["O", 0.0102, 0.5037, 0.9608], ["O", 0.6352, 0.5235, 0.7088], ["O", 0.8005, 0.414, 0.6828], ["O", 0.6644, 0.0011, 0.6874], ["Y", 0.3853, 0.6723, 0.8754], ["O", 0.82, 0.184, 0.9614], ["Y", 0.1755, 0.0929, 0.8754], ["O", 0.4707, 0.8871, 0.7594], ["Y", 0.8366, 0.8549, 0.9266], ["O", 0.3406, 0.6515, 0.6353], ["O", 0.3972, 0.15, 0.8611], ["O", 0.1852, 0.3501, 0.6396], ["O", 0.9618, 0.6467, 0.894], ["Y", 0.2437, 0.8231, 0.7762], ["Ge", 0.1351, 0.3839, 0.8624], ["Y", 0.0244, 0.9398, 0.729], ["O", 0.3216, 0.7617, 0.8174], ["O", 0.8732, 0.3247, 0.912], ["Ge", 0.7292, 0.6999, 0.7184], ["O", 0.4963, 0.0011, 0.6409], ["Ge", 0.1407, 0.0276, 0.7981], ["O", 0.594, 0.1356, 0.9206], ["Y", 0.6827, 0.188, 0.6642], ["O", 0.8407, 0.7955, 0.8696], ["O", 0.0118, 0.5345, 0.6383], ["Y", 0.3363, 0.027, 0.672], ["Y", 0.9137, 0.1469, 0.8083], ["O", 0.6126, 0.7607, 0.7256], ["O", 0.4991, 0.5102, 0.9605], ["O", 0.8448, 0.7297, 0.7463], ["Y", 0.8986, 0.4448, 0.8708], ["O", 0.0788, 0.0951, 0.8243], ["O", 0.1637, 0.2862, 0.9594], ["Y", 0.1851, 0.0595, 0.9458], ["O", 0.9257, 0.0751, 0.7176], ["O", 0.7278, 0.7091, 0.8106], ["Ge", 0.3302, 0.5008, 0.6519], ["O", 0.8067, 0.6366, 0.638], ["O", 0.1643, 0.8462, 0.7355], ["Ge", 0.9792, 0.4876, 0.674], ["O", 0.9695, 0.0049, 0.9604], ["O", 0.3024, 0.202, 0.9118], ["O", 0.9978, 0.3504, 0.8383], ["O", 0.7731, 0.2275, 0.732], ["O", 0.3017, 0.0328, 0.8017], ["O", 0.6882, 0.3553, 0.9594], ["Y", 0.4971, 0.3372, 0.9324], ["O", 0.8181, 0.0266, 0.9096], ["O", 0.0651, 0.6165, 0.7856], ["O", 0.3433, 0.8496, 0.6923]]}, "structure_after_r2scan": {"lattice_angstrom": [[9.567, 5.524, 0.0], [-9.567, 5.524, 0.0], [0.0, 0.0, 46.871]], "sites_fractional": [["Ga", 0.9993, 0.4996, 0.6], ["Ga", 0.1706, 0.837, 0.5991], ["Ga", 0.9948, 0.9923, 0.5997], ["Ga", 0.166, 0.3333, 0.5998], ["Ga", 0.3319, 0.6652, 0.5962], ["Ga", 0.3335, 0.1667, 0.5909], ["Ga", 0.4969, 0.4999, 0.5973], ["Ga", 0.6684, 0.8339, 0.6011], ["Ga", 0.5018, 0.0006, 0.6009], ["Ga", 0.6662, 0.3292, 0.5966], ["Ga", 0.827, 0.6584, 0.599], ["Ga", 0.8352, 0.1645, 0.6006], ["N", 0.1654, 0.6677, 0.5852], ["N", 0.338, 0.0017, 0.5842], ["N", 0.1632, 0.1639, 0.5858], ["N", 0.3304, 0.4966, 0.5838], ["N", 0.5009, 0.8346, 0.5856], ["N", 0.4995, 0.3351, 0.5835], ["N", 0.6643, 0.6661, 0.5853], ["N", 0.8332, 0.9988, 0.5852], ["N", 0.6678, 0.1622, 0.5851], ["N", 0.8332, 0.4965, 0.5845], ["N", 0.9978, 0.8273, 0.5854], ["N", 0.0007, 0.3333, 0.5861], ["Ga", 0.1657, 0.6665, 0.5436], ["Ga", 0.3345, 0.9981, 0.5425], ["Ga", 0.1637, 0.1663, 0.543], ["Ga", 0.3327, 0.4993, 0.5428], ["Ga", 0.5014, 0.8344, 0.544], ["Ga", 0.5017, 0.3355, 0.542], ["Ga", 0.6671, 0.6679, 0.5437], ["Ga", 0.8326, 0.9998, 0.544], ["Ga", 0.667, 0.165, 0.5437], ["Ga", 0.8343, 0.5004, 0.5433], ["Ga", 0.9993, 0.8322, 0.5439], ["Ga", 0.9994, 0.3333, 0.5442], ["N", 0.0, 0.5, 0.5295], ["N", 0.1667, 0.8333, 0.5295], ["N", 0.0, 0.0, 0.5295], ["N", 0.1667, 0.3333, 0.5295], ["N", 0.3333, 0.6667, 0.5295], ["N", 0.3333, 0.1667, 0.5295], ["N", 0.5, 0.5, 0.5295], ["N", 0.6667, 0.8333, 0.5295], ["N", 0.5, 0.0, 0.5295], ["N", 0.6667, 0.3333, 0.5295], ["N", 0.8333, 0.6667, 0.5295], ["N", 0.8333, 0.1667, 0.5295], ["Ga", 0.0, 0.5, 0.4878], ["Ga", 0.1667, 0.8333, 0.4878], ["Ga", 0.0, 0.0, 0.4878], ["Ga", 0.1667, 0.3333, 0.4878], ["Ga", 0.3333, 0.6667, 0.4878], ["Ga", 0.3333, 0.1667, 0.4878], ["Ga", 0.5, 0.5, 0.4878], ["Ga", 0.6667, 0.8333, 0.4878], ["Ga", 0.5, 0.0, 0.4878], ["Ga", 0.6667, 0.3333, 0.4878], ["Ga", 0.8333, 0.6667, 0.4878], ["Ga", 0.8333, 0.1667, 0.4878], ["N", 0.1667, 0.6667, 0.4741], ["N", 0.3333, 1.0, 0.4741], ["N", 0.1667, 0.1667, 0.4741], ["N", 0.3333, 0.5, 0.4741], ["N", 0.5, 0.8333, 0.4741], ["N", 0.5, 0.3333, 0.4741], ["N", 0.6667, 0.6667, 0.4741], ["N", 0.8333, 1.0, 0.4741], ["N", 0.6667, 0.1667, 0.4741], ["N", 0.8333, 0.5, 0.4741], ["N", 0.0, 0.8333, 0.4741], ["N", 1.0, 0.3333, 0.4741], ["Ga", 0.1667, 0.6667, 0.4324], ["Ga", 0.3333, 1.0, 0.4324], ["Ga", 0.1667, 0.1667, 0.4324], ["Ga", 0.3333, 0.5, 0.4324], ["Ga", 0.5, 0.8333, 0.4324], ["Ga", 0.5, 0.3333, 0.4324], ["Ga", 0.6667, 0.6667, 0.4324], ["Ga", 0.8333, 1.0, 0.4324], ["Ga", 0.6667, 0.1667, 0.4324], ["Ga", 0.8333, 0.5, 0.4324], ["Ga", 0.0, 0.8333, 0.4324], ["Ga", 1.0, 0.3333, 0.4324], ["N", 0.0, 0.5, 0.4187], ["N", 0.1667, 0.8333, 0.4187], ["N", 0.0, 0.0, 0.4187], ["N", 0.1667, 0.3333, 0.4187], ["N", 0.3333, 0.6667, 0.4187], ["N", 0.3333, 0.1667, 0.4187], ["N", 0.5, 0.5, 0.4187], ["N", 0.6667, 0.8333, 0.4187], ["N", 0.5, 0.0, 0.4187], ["N", 0.6667, 0.3333, 0.4187], ["N", 0.8333, 0.6667, 0.4187], ["N", 0.8333, 0.1667, 0.4187], ["Ga", 0.0, 0.5, 0.377], ["Ga", 0.1667, 0.8333, 0.377], ["Ga", 0.0, 0.0, 0.377], ["Ga", 0.1667, 0.3333, 0.377], ["Ga", 0.3333, 0.6667, 0.377], ["Ga", 0.3333, 0.1667, 0.377], ["Ga", 0.5, 0.5, 0.377], ["Ga", 0.6667, 0.8333, 0.377], ["Ga", 0.5, 0.0, 0.377], ["Ga", 0.6667, 0.3333, 0.377], ["Ga", 0.8333, 0.6667, 0.377], ["Ga", 0.8333, 0.1667, 0.377], ["N", 0.1667, 0.6667, 0.3633], ["N", 0.3333, 1.0, 0.3633], ["N", 0.1667, 0.1667, 0.3633], ["N", 0.3333, 0.5, 0.3633], ["N", 0.5, 0.8333, 0.3633], ["N", 0.5, 0.3333, 0.3633], ["N", 0.6667, 0.6667, 0.3633], ["N", 0.8333, 1.0, 0.3633], ["N", 0.6667, 0.1667, 0.3633], ["N", 0.8333, 0.5, 0.3633], ["N", 0.0, 0.8333, 0.3633], ["N", 1.0, 0.3333, 0.3633], ["H", 0.3333, 1.0, 0.3416], ["H", 0.1667, 0.1667, 0.3416], ["H", 0.3333, 0.5, 0.3416], ["H", 0.5, 0.8333, 0.3416], ["H", 0.6667, 0.6667, 0.3416], ["H", 0.6667, 0.1667, 0.3416], ["H", 0.8333, 0.5, 0.3416], ["H", 0.0, 0.8333, 0.3416], ["H", 1.0, 0.3333, 0.3416], ["Ga", 0.0019, 0.4993, 0.9991], ["Ga", 0.1669, 0.8362, 0.0003], ["Ga", 0.9932, 0.0005, 0.9995], ["Ga", 0.1671, 0.3287, 0.9969], ["Ga", 0.3291, 0.6643, 0.9995], ["Ga", 0.3427, 0.1727, 0.0026], ["Ga", 0.4999, 0.5021, 0.001], ["Ga", 0.6674, 0.8338, 0.9997], ["Ga", 0.4989, 0.0007, 0.0068], ["Ga", 0.6703, 0.3401, 0.9992], ["Ga", 0.8353, 0.6704, 0.9968], ["Ga", 0.8334, 0.1706, 0.0004], ["N", 0.1681, 0.6695, 0.0136], ["N", 0.3335, 0.0001, 0.0153], ["N", 0.1674, 0.1632, 0.0134], ["N", 0.3305, 0.498, 0.0132], ["N", 0.4999, 0.8331, 0.0135], ["N", 0.5076, 0.3415, 0.0147], ["N", 0.6691, 0.6688, 0.0133], ["N", 0.8286, 0.0018, 0.0136], ["N", 0.6657, 0.1705, 0.0136], ["N", 0.8357, 0.5043, 0.013], ["N", 0.9984, 0.8359, 0.0133], ["N", 0.0026, 0.3327, 0.0134], ["Ga", 0.1666, 0.6668, 0.055], ["Ga", 0.3314, 0.9994, 0.0567], ["Ga", 0.1658, 0.1664, 0.0549], ["Ga", 0.3319, 0.4986, 0.0548], ["Ga", 0.4999, 0.8314, 0.0558], ["Ga", 0.5019, 0.3352, 0.0559], ["Ga", 0.6681, 0.6667, 0.0549], ["Ga", 0.833, 0.0002, 0.0552], ["Ga", 0.6683, 0.1691, 0.056], ["Ga", 0.8343, 0.5018, 0.0545], ["Ga", 0.9989, 0.8333, 0.0547], ["Ga", 0.0017, 0.3342, 0.0548], ["N", 0.0, 0.5, 0.0691], ["N", 0.1667, 0.8333, 0.0691], ["N", 0.0, 0.0, 0.0691], ["N", 0.1667, 0.3333, 0.0691], ["N", 0.3333, 0.6667, 0.0691], ["N", 0.3333, 0.1667, 0.0691], ["N", 0.5, 0.5, 0.0691], ["N", 0.6667, 0.8333, 0.0691], ["N", 0.5, 0.0, 0.0691], ["N", 0.6667, 0.3333, 0.0691], ["N", 0.8333, 0.6667, 0.0691], ["N", 0.8333, 0.1667, 0.0691], ["Ga", 0.0, 0.5, 0.1108], ["Ga", 0.1667, 0.8333, 0.1108], ["Ga", 0.0, 0.0, 0.1108], ["Ga", 0.1667, 0.3333, 0.1108], ["Ga", 0.3333, 0.6667, 0.1108], ["Ga", 0.3333, 0.1667, 0.1108], ["Ga", 0.5, 0.5, 0.1108], ["Ga", 0.6667, 0.8333, 0.1108], ["Ga", 0.5, 0.0, 0.1108], ["Ga", 0.6667, 0.3333, 0.1108], ["Ga", 0.8333, 0.6667, 0.1108], ["Ga", 0.8333, 0.1667, 0.1108], ["N", 0.1667, 0.6667, 0.1245], ["N", 0.3333, 1.0, 0.1245], ["N", 0.1667, 0.1667, 0.1245], ["N", 0.3333, 0.5, 0.1245], ["N", 0.5, 0.8333, 0.1245], ["N", 0.5, 0.3333, 0.1245], ["N", 0.6667, 0.6667, 0.1245], ["N", 0.8333, 1.0, 0.1245], ["N", 0.6667, 0.1667, 0.1245], ["N", 0.8333, 0.5, 0.1245], ["N", 0.0, 0.8333, 0.1245], ["N", 1.0, 0.3333, 0.1245], ["Ga", 0.1667, 0.6667, 0.1662], ["Ga", 0.3333, 1.0, 0.1662], ["Ga", 0.1667, 0.1667, 0.1662], ["Ga", 0.3333, 0.5, 0.1662], ["Ga", 0.5, 0.8333, 0.1662], ["Ga", 0.5, 0.3333, 0.1662], ["Ga", 0.6667, 0.6667, 0.1662], ["Ga", 0.8333, 1.0, 0.1662], ["Ga", 0.6667, 0.1667, 0.1662], ["Ga", 0.8333, 0.5, 0.1662], ["Ga", 0.0, 0.8333, 0.1662], ["Ga", 1.0, 0.3333, 0.1662], ["N", 0.0, 0.5, 0.1799], ["N", 0.1667, 0.8333, 0.1799], ["N", 0.0, 0.0, 0.1799], ["N", 0.1667, 0.3333, 0.1799], ["N", 0.3333, 0.6667, 0.1799], ["N", 0.3333, 0.1667, 0.1799], ["N", 0.5, 0.5, 0.1799], ["N", 0.6667, 0.8333, 0.1799], ["N", 0.5, 0.0, 0.1799], ["N", 0.6667, 0.3333, 0.1799], ["N", 0.8333, 0.6667, 0.1799], ["N", 0.8333, 0.1667, 0.1799], ["Ga", 0.0, 0.5, 0.2216], ["Ga", 0.1667, 0.8333, 0.2216], ["Ga", 0.0, 0.0, 0.2216], ["Ga", 0.1667, 0.3333, 0.2216], ["Ga", 0.3333, 0.6667, 0.2216], ["Ga", 0.3333, 0.1667, 0.2216], ["Ga", 0.5, 0.5, 0.2216], ["Ga", 0.6667, 0.8333, 0.2216], ["Ga", 0.5, 0.0, 0.2216], ["Ga", 0.6667, 0.3333, 0.2216], ["Ga", 0.8333, 0.6667, 0.2216], ["Ga", 0.8333, 0.1667, 0.2216], ["N", 0.1667, 0.6667, 0.2353], ["N", 0.3333, 1.0, 0.2353], ["N", 0.1667, 0.1667, 0.2353], ["N", 0.3333, 0.5, 0.2353], ["N", 0.5, 0.8333, 0.2353], ["N", 0.5, 0.3333, 0.2353], ["N", 0.6667, 0.6667, 0.2353], ["N", 0.8333, 1.0, 0.2353], ["N", 0.6667, 0.1667, 0.2353], ["N", 0.8333, 0.5, 0.2353], ["N", 0.0, 0.8333, 0.2353], ["N", 1.0, 0.3333, 0.2353], ["H", 0.3333, 1.0, 0.2571], ["H", 0.1667, 0.1667, 0.2571], ["H", 0.3333, 0.5, 0.2571], ["H", 0.5, 0.8333, 0.2571], ["H", 0.6667, 0.6667, 0.2571], ["H", 0.6667, 0.1667, 0.2571], ["H", 0.8333, 0.5, 0.2571], ["H", 0.0, 0.8333, 0.2571], ["H", 1.0, 0.3333, 0.2571], ["O", 0.7591, 0.0041, 0.7788], ["Y", 0.8676, 0.618, 0.789], ["Y", 0.8527, 0.0061, 0.6686], ["O", 0.6135, 0.3987, 0.893], ["Y", 0.9957, 0.2774, 0.7322], ["O", 0.2677, 0.3514, 0.735], ["O", 0.3844, 0.1781, 0.9653], ["O", 0.8391, 0.8009, 0.6921], ["O", 0.372, 0.3124, 0.7917], ["O", 0.5193, 0.221, 0.687], ["O", 0.7534, 0.962, 0.8394], ["O", 0.8363, 0.1625, 0.6397], ["O", 0.0488, 0.6558, 0.6894], ["O", 0.4555, 0.8784, 0.876], ["O", 0.6311, 0.3072, 0.6341], ["Y", 0.5262, 0.2222, 0.7955], ["O", 0.2216, 0.6279, 0.7347], ["O", 0.3889, 0.5782, 0.6847], ["Y", 0.6659, 0.0489, 0.884], ["O", 0.5709, 0.3738, 0.8318], ["O", 0.9065, 0.5987, 0.8386], ["O", 0.1455, 0.098, 0.764], ["O", 0.6991, 0.4071, 0.7734], ["Y", 0.9913, 0.216, 0.9295], ["Y", 0.4917, 0.8151, 0.6654], ["O", 0.1319, 0.9726, 0.6895], ["O", 0.0386, 0.3091, 0.7786], ["Y", 0.6513, 0.3326, 0.728], ["Ge", 0.4937, 0.6602, 0.9476], ["Ge", 0.9653, 0.7361, 0.8633], ["O", 0.0416, 0.3897, 0.6918], ["O", 0.1283, 0.8783, 0.8553], ["Ge", 0.3117, 0.2541, 0.7572], ["O", 0.6686, 0.8432, 0.6399], ["O", 0.0356, 0.8456, 0.7885], ["Y", 0.0226, 0.6714, 0.9385], ["O", 0.1724, 0.857, 0.9615], ["Ge", 0.1953, 0.7389, 0.7126], ["O", 0.6978, 0.2444, 0.8614], ["Y", 0.3894, 0.5834, 0.7346], ["O", 0.3514, 0.6693, 0.9604], ["Ge", 0.5622, 0.2879, 0.8639], ["O", 0.0477, 0.9352, 0.9092], ["O", 0.29, 0.4594, 0.8422], ["Y", 0.3518, 0.9358, 0.843], ["Y", 0.638, 0.4623, 0.6626], ["O", 0.5423, 0.0473, 0.8166], ["Y", 0.5504, 0.8664, 0.8004], ["O", 0.6514, 0.8071, 0.9601], ["Y", 0.6723, 0.9896, 0.7358], ["O", 0.8533, 0.6913, 0.9575], ["O", 0.4742, 0.4828, 0.6373], ["Y", 0.1709, 0.5088, 0.8002], ["O", 0.5483, 0.6936, 0.8464], ["O", 0.3958, 0.5874, 0.7828], ["O", 0.9784, 0.9699, 0.6379], ["O", 0.1458, 0.519, 0.8816], ["Ge", 0.7368, 0.2495, 0.9387], ["O", 0.4374, 0.2072, 0.7482], ["O", 0.0861, 0.2335, 0.8833], ["O", 0.1929, 0.884, 0.6367], ["Y", 0.9946, 0.7989, 0.6594], ["Y", 0.4875, 0.5106, 0.815], ["O", 0.5103, 0.657, 0.9111], ["Ge", 0.7314, 0.7933, 0.8411], ["O", 0.0087, 0.5045, 0.9611], ["O", 0.6267, 0.515, 0.7094], ["O", 0.7993, 0.4114, 0.6832], ["O", 0.6593, 0.9943, 0.6876], ["Y", 0.3856, 0.6632, 0.876], ["O", 0.8181, 0.1807, 0.9613], ["Y", 0.1709, 0.0871, 0.8751], ["O", 0.4679, 0.8873, 0.7604], ["Y", 0.8328, 0.8519, 0.9266], ["O", 0.3379, 0.6474, 0.6351], ["O", 0.3935, 0.1396, 0.8622], ["O", 0.1868, 0.346, 0.6393], ["O", 0.9597, 0.6401, 0.8937], ["Y", 0.2396, 0.815, 0.7764], ["Ge", 0.1336, 0.3771, 0.862], ["Y", 0.0182, 0.9305, 0.7294], ["O", 0.3164, 0.7532, 0.8171], ["O", 0.8724, 0.3245, 0.9125], ["Ge", 0.7239, 0.6913, 0.7191], ["O", 0.4936, 0.9991, 0.6407], ["Ge", 0.1365, 0.0175, 0.7987], ["O", 0.5926, 0.1263, 0.9203], ["Y", 0.6793, 0.1835, 0.665], ["O", 0.8352, 0.7864, 0.8692], ["O", 0.0082, 0.5253, 0.6386], ["Y", 0.331, 0.0273, 0.6718], ["Y", 0.9125, 0.1408, 0.8082], ["O", 0.6088, 0.7527, 0.7272], ["O", 0.4985, 0.5099, 0.9608], ["O", 0.842, 0.7187, 0.7463], ["Y", 0.8982, 0.4383, 0.8707], ["O", 0.077, 0.0889, 0.8244], ["O", 0.1612, 0.2898, 0.9592], ["Y", 0.1818, 0.0536, 0.9451], ["O", 0.9183, 0.0644, 0.7176], ["O", 0.7245, 0.6989, 0.8103], ["Ge", 0.3299, 0.498, 0.6518], ["O", 0.8048, 0.6325, 0.6378], ["O", 0.16, 0.8402, 0.7357], ["Ge", 0.9776, 0.4818, 0.6744], ["O", 0.9696, 0.0055, 0.9601], ["O", 0.2954, 0.2011, 0.9116], ["O", 0.9979, 0.3467, 0.8376], ["O", 0.7673, 0.2194, 0.731], ["O", 0.2981, 0.0241, 0.8021], ["O", 0.6819, 0.3487, 0.959], ["Y", 0.4904, 0.3367, 0.9323], ["O", 0.8151, 0.0225, 0.9092], ["O", 0.0609, 0.6063, 0.7848], ["O", 0.34, 0.8504, 0.6918]]}, "definitions": "The barrier for holes is the channel's valence edge less the insulator's, and that for electrons is the insulator's conduction edge less the channel's. By our own rule, the glass's valence edge passes over one filled level for every 20 anions, which in oxides usually puts it 0.2 to 0.7 eV under the highest, and with nitrogen can put it further. Its conduction edge passes over up to as many empty levels that are spread over fewer than ten atoms.", "run_times": ["r²SCAN and HSE06 on the channel's crystal (4 atoms): 11 s on 16 vCPUs (Intel Xeon).", "melt, quench and vibrations of the glass with PET-MAD, 6 runs (106 atoms): 1,936 to 2,156 s each on 4 vCPUs (AMD EPYC).", "r²SCAN relaxation of the glass in the DFT code, 6 runs (106 atoms): 194 to 884 s each on 16 vCPUs (Intel Xeon).", "levels of the glass in the DFT code, once with HSE06 and twice with dielectric-dependent PBE0, 6 runs (106 atoms): 244 to 779 s each on 16 vCPUs (AMD EPYC, Intel Xeon).", "melt and quench of the insulator on the channel with PET-MAD, 10 runs (283 atoms): 677 to 1,886 s each on 16 vCPUs (AMD EPYC, Intel Xeon).", "r²SCAN relaxation of the stack in the DFT code, 10 runs (373 atoms): 319 to 857 s each on 16 vCPUs (AMD EPYC, Intel Xeon)."]}